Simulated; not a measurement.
{"formula": "Mo5Si3", "space_group": "I4/mcm", "property": "relaxed structure and ground state", "method": {"name": "PBE0", "program": "dft", "in_general": "The crystal is relaxed with density functional theory in a plane-wave PAW code, using PBE0, a hybrid functional with a quarter of exact exchange, with spin. DFT starts from a learned potential's guess (PET-MAD or PET-OMat) where that lies near the starting structure, and from the starting structure too where the guess goes far. A few collinear magnetic orders are tried wherever a moment survives, and the relaxation keeps the starting symmetry unless such an order lowers it. All this is at 0 K, for perfectly ordered crystals, without zero-point energy, spin–orbit coupling, a Hubbard U or long-range dispersion forces. Here r²SCAN relaxes each crystal first and searches its magnetic orders. PBE0 then relaxes it again on a coarser k-mesh, and its energy is corrected to the usual mesh by the change that r²SCAN shows between the two. In HSE06, where we tested it, that leaves an error of about 2 meV per atom in an insulator, and up to 20 in a metal. Where both functionals give a crystal no moments and a gap of over 0.15 eV, and r²SCAN shows that the coarser mesh displaces its structure, that is corrected in the same way."}, "notes": ["PBE0 began from r²SCAN's result, and ran on a coarser k-mesh. Its energy is corrected to the usual mesh by the change that r²SCAN shows between the two, which in a metal leaves it uncertain by 5 to 20 meV per atom."], "structure": {"cell": {"a": 9.597, "c": 4.872}, "sites": [["Mo", "4b", 0, 0.5, 0.25], ["Mo", "16k", 0.0775, 0.2246, 0], ["Si", "4a", 0, 0, 0.25], ["Si", "8h", 0.1671, 0.6671, 0]], "relaxed_in": "PBE0", "starting_structure": "a measured one from the Crystallography Open Database", "before_relaxation": {"space_group": "I4/mcm", "cell": {"a": 9.62, "c": 4.9}, "sites": [["Mo", "4b", 0, 0.5, 0.25], ["Mo", "16k", 0.074, 0.223, 0], ["Si", "4a", 0, 0, 0.25], ["Si", "8h", 0.17, 0.67, 0]]}}, "values": {"volume_Å3_per_atom": 14.02, "density_g_per_cm3": 8.35, "formation_energy_eV_per_atom": -0.412, "band_gap_eV": 0.0, "magnetic_order": "none"}, "measured": ["Measured at an unlisted temperature: a = 9.620 Å and c = 4.900 Å (Acta Chemica Scandinavica 9, 1107, 1955; COD 1537674). The relaxed volume is 1.1% smaller. In the measured cell, the relaxed fractional coordinates put every atom within 0.04 Å of its measured place."], "notes_on_the_results": {"notes": ["Relaxed Mo₅Si₃: space group I4/mcm, 16 atoms in the primitive cell, 14.02 Å³ per atom, 8.35 g/cm³", "Neighbours: Mo1 has 10 Mo (2 at 2.44 and 8 at 3.00 Å) and 4 Si at 2.57 Å. Mo2 has 6 Si at 2.51 to 2.78 Å and 9 Mo at 2.69 to 3.22 Å. Si1 has 2 Si at 2.44 Å and 8 Mo at 2.59 Å. Si2 has 10 Mo (2 at 2.51, 4 at 2.57 and 4 at 2.78 Å).", "Formation energy: −0.412 eV per atom, from bcc Mo (space group Im-3m) and Si (space group Fd-3m).", "Magnetism: no moments. No lower state with moments came from a search in r²SCAN, or from a start with high spins in PBE0.", "r²SCAN had relaxed the crystal to 14.22 Å³ per atom.", "Band gap (PBE0): none, so it is a metal."]}, "run_times": {"this_calculation": ["The learned potential PET-MAD, first guess at the structure, which DFT may not use (16 atoms): 11 s on 4 vCPUs (AMD EPYC).", "r²SCAN single point, 10 runs: from 7 s (16 atoms, 160 k-points, light settings) to 32 s (32 atoms, 80 k-points, spin-polarised, light settings) on 4 vCPUs, summing to 2.9 min.", "r²SCAN single point, 3 runs (spin-polarised, light settings): from 5 s (16 atoms, 160 k-points) to 11 s (32 atoms, 80 k-points) on 16 vCPUs (AMD EPYC), summing to 24 s.", "r²SCAN relaxation, 2 runs (16 atoms): 15 s (160 k-points, 5 steps) and 19 s (375 k-points, 4 steps) on 4 vCPUs (AMD EPYC 9R45).", "PBE0 single point, 3 runs (16 atoms, 81 k-points): from 1.7 min to 5.3 min (spin-polarised) on 16 vCPUs (AMD EPYC), summing to 9.3 min.", "PBE0 relaxation (16 atoms, 81 k-points, 5 steps): 3.5 min on 16 vCPUs (AMD EPYC).", "Together these used 3.8 vCPU-hours."]}}